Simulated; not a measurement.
{"formula": "VCo5Pt6", "space_group": "Immm", "property": "electric field gradients and quadrupole couplings", "method": {"name": "r²SCAN", "program": "dft", "known_error": "These runs use the DFT code's usual PAW data, as the ground state did."}, "notes": ["The gradients are for atoms at rest. Vzz is the tensor's principal value of largest size. A coupling is the size of eQVzz/h, for the isotope's tabulated quadrupole moment Q (Stone, IAEA, INDC(NDS)-0833, 2021). A site's number counts its element's sites in the structure's order.", "Spin–orbit coupling is left out, which can move the gradients at and beside Pt. In our tests it moved some heavy elements' by next to nothing, and Bi's in Bi₂Se₃ by over half.", "The gradients are those of the magnetic state, whose order, uneven filling of the orbitals or slight distortion can give a site a gradient or an asymmetry that the structure's symmetry forbids. Where it makes a site's atoms differ, the largest is given. An NQR line leaves out the hyperfine field of that order, which would split it.", "The remaining notes are on the crystal's structure and ground state.", "r²SCAN puts the magnetic metals Cr, Fe and Co too low in energy beside many of their compounds, so one that has been made can seem unstable, most of all where that element is among its competing phases.", "r²SCAN can give a metal moments that are too large, or that the real one lacks, and can choose the wrong order."], "caution": "Some of these results are doubtful; see the notes after them.", "structure": {"cell": {"a": 3.793, "b": 7.49, "c": 11.426}, "sites": [["V", "2a", 0, 0, 0], ["Co", "2d", 0.5, 0, 0.5], ["Co", "4i", 0, 0, 0.3364], ["Co", "4j", 0.5, 0, 0.1666], ["Pt", "4h", 0, 0.2529, 0.5], ["Pt", "8l", 0, 0.2486, 0.1673]], "relaxed_in": "r²SCAN", "starting_structure": "a calculated one from the Alexandria database"}, "values": {"sites": {"V": {"Vzz_1e21_V_per_m2": -0.38, "asymmetry": 0.91, "isotope": "51V", "quadrupole_coupling_size_MHz": 0.472, "highest_NQR_line_MHz": 0.092}, "Co1": {"Vzz_1e21_V_per_m2": -2.33, "asymmetry": 0.85, "isotope": "59Co", "quadrupole_coupling_size_MHz": 23.6, "highest_NQR_line_MHz": 4.67}, "Co2": {"Vzz_1e21_V_per_m2": -6.15, "asymmetry": 0.01, "isotope": "59Co", "quadrupole_coupling_size_MHz": 62.5, "highest_NQR_line_MHz": 13.4}, "Co3": {"Vzz_1e21_V_per_m2": -5.13, "asymmetry": 0.05, "isotope": "59Co", "quadrupole_coupling_size_MHz": 52.1, "highest_NQR_line_MHz": 11.2}, "Pt1": {"Vzz_1e21_V_per_m2": 10.1, "asymmetry": 0.74, "Vzz_axis": "along b"}, "Pt2": {"Vzz_1e21_V_per_m2": 8.08, "asymmetry": 0.25, "Vzz_axis": "at 47° to its shortest bond (to Co)"}}}, "ground_state": {"method": "r²SCAN", "program": "dft", "energy_above_hull_meV_per_atom": 16, "magnetic_order": "ferrimagnetic"}, "notes_on_the_results": {"notes": ["By Löwdin's projections in the DFT code, Pt1's d orbitals hold 8.99 electrons, and dxy + dx²−y² − (dxz + dyz)/2 − dz² is −0.04, with z along the axis of Vzz; Pt2's d orbitals hold 9.00 electrons, and dxy + dx²−y² − (dxz + dyz)/2 − dz² is −0.04, with z along the axis of Vzz. These counts move charge from anions to cations, so they compare only between sites with like neighbours, and to about 0.03 electron. A positive imbalance makes Vzz more positive, but uneven p orbitals, which aren't counted, often outweigh it.", "The gradient at Pt1 and Pt2 is what is left of large parts that cancel.", "At V, Co1, Co2 and Co3, a coarser mesh of k-points may change the gradient by up to a quarter, or by 0.04 × 10²¹ V/m² where it is small.", "We haven't compared a gradient at Pt1 and Pt2 with measurement, so the known error doesn't cover it.", "Where the asymmetry is near 1, Vzz's sign and axis say little."]}, "run_times": {"this_property": ["r²SCAN single point with electric field gradients (12 atoms, 1,152 k-points, spin-polarised): 1.9 min on 16 vCPUs (Intel Xeon).", "r²SCAN single point with electric field gradients on a coarser k-mesh as a check (12 atoms, 540 k-points, spin-polarised): 6.0 min on 4 vCPUs (Intel Xeon).", "r²SCAN single point (12 atoms, 540 k-points, spin-polarised): 91 s on 16 vCPUs (Intel Xeon).", "Together these used 79 vCPU-minutes."]}}